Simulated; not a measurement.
{"formula": "FeIr2Cu", "space_group": "C2/m", "property": "Bader charges", "method": {"name": "r²SCAN, with Bader's analysis of the density", "program": "our DFT code", "known_error": "In our tests on over 100 crystals, our DFT code's and VASP's mean charges of an element differed by 0.01 e in the median, and by about 0.3 e at most, in perchlorates, where our DFT code's match a calculation with all the electrons."}, "notes": ["A Bader charge is not an oxidation state: in a salt it's usually smaller, and in an alloy it also counts how the atoms share the space.", "Our own script averages the atoms' charges, and gives any maximum of the density on a bond between two like atoms of a non-metal or metalloid to those atoms.", "Electrons between the atoms, as in an electride, count as an atom's unless the density has a maximum there.", "The values leave out spin–orbit coupling.", "The remaining notes are on the crystal's structure and ground state.", "r²SCAN puts the magnetic metals Cr, Fe and Co too low in energy beside many of their compounds, so one that has been made can seem unstable, most of all where that element is among its competing phases.", "r²SCAN can give a metal moments that are too large, or that the real one lacks, and can choose the wrong order."], "structure": {"cell": {"a": 8.552, "b": 2.703, "c": 4.676, "beta": 100.63}, "sites": [["Fe", "2a", 0, 0, 0], ["Ir", "4i", 0.2532, 0, 0.7494], ["Cu", "2d", 0, 0.5, 0.5]], "relaxed_in": "r²SCAN", "starting_structure": "a calculated one from the Alexandria database"}, "values": {"mean_charges_e": {"Fe": 0.74, "Ir": -0.47, "Cu": 0.2}, "mean_basin_volumes_Å3": {"Fe": 10.1, "Ir": 16.2, "Cu": 10.7}}, "ground_state": {"method": "r²SCAN", "program": "our DFT code", "energy_above_hull_meV_per_atom": 73, "magnetic_order": "antiferromagnetic"}, "run_times": {"this_property": ["Our DFT code, r²SCAN single point with Bader charges (8 atoms, 2,160 k-points, spin-polarised): 72 s on 16 vCPUs (AMD EPYC)."]}}